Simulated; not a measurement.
{"formula": "U2Mn12P7", "space_group": "P-6", "property": "electric field gradients and quadrupole couplings", "method": {"name": "r²SCAN", "program": "dft", "known_error": "In our tests on 74 crystals, none a known magnet or with a U, 83 quadrupole couplings lay typically 10% from the measured ones, but small ones can be far off, and in four salts with nearly degenerate d orbitals Fe's Mössbauer splittings were mostly 1.6 to 3 times too large."}, "notes": ["The gradients are for atoms at rest. Vzz is the tensor's principal value of largest size. A coupling is the size of eQVzz/h, for the isotope's tabulated quadrupole moment Q (Stone, IAEA, INDC(NDS)-0833, 2021). A site's number counts its element's sites in the structure's order.", "Spin–orbit coupling is left out, which can move the gradients at and beside U. In our tests it moved some heavy elements' by next to nothing, and Bi's in Bi₂Se₃ by over half.", "The gradients are those of the magnetic state, whose order, uneven filling of the orbitals or slight distortion can give a site a gradient or an asymmetry that the structure's symmetry forbids. Where it makes a site's atoms differ, the largest is given. An NQR line leaves out the hyperfine field of that order, which would split it.", "The remaining notes are on the crystal's structure and ground state.", "A partly filled 5f shell has several states in r²SCAN, and a calculation can end in one that is up to 0.1 eV per atom above the lowest, with another gap and another ranking of the magnetic orders. In our tests, r²SCAN's volumes for metals with moments on uranium ran from 4% too small to 7% too large.", "DFT can miss strong correlation in the 5f bands of uranium, so the real states at the Fermi level may be quite different.", "r²SCAN can give a metal moments that are too large, or that the real one lacks, and can choose the wrong order.", "r²SCAN's large moments on Mn made several metals' volumes over 5% too large in our tests."], "caution": "Some of these results are doubtful; see the notes after them.", "structure": {"cell": {"a": 9.729, "c": 3.591}, "sites": [["U", "1a", 0, 0, 0], ["U", "1d", "1/3", "2/3", 0.5], ["Mn", "3j", 0.0985, 0.389, 0], ["Mn", "3j", 0.3935, 0.2157, 0], ["Mn", "3k", 0.0494, 0.7691, 0.5], ["Mn", "3k", 0.5375, 0.1033, 0.5], ["P", "1e", "2/3", "1/3", 0], ["P", "3j", 0.0823, 0.626, 0], ["P", "3k", 0.2526, 0.0426, 0.5]], "relaxed_in": "r²SCAN", "starting_structure": "a calculated one from the Materials Project"}, "values": {"sites": {"U1": {"Vzz_1e21_V_per_m2": null}, "U2": {"Vzz_1e21_V_per_m2": null}, "Mn1": {"Vzz_1e21_V_per_m2": -2.18, "asymmetry": 0.02, "Vzz_axis": "at right angles to c", "isotope": "55Mn", "quadrupole_coupling_size_MHz": 17.4, "highest_NQR_line_MHz": 5.21}, "Mn2": {"Vzz_1e21_V_per_m2": -1.7, "asymmetry": 0.72, "Vzz_axis": "at right angles to c", "isotope": "55Mn", "quadrupole_coupling_size_MHz": 13.6, "highest_NQR_line_MHz": 3.76}, "Mn3": {"Vzz_1e21_V_per_m2": -1.2, "asymmetry": 0.74, "Vzz_axis": "at right angles to c", "isotope": "55Mn", "quadrupole_coupling_size_MHz": 9.59, "highest_NQR_line_MHz": 2.65}, "Mn4": {"Vzz_1e21_V_per_m2": -1.54, "asymmetry": 0.34, "Vzz_axis": "at right angles to c", "isotope": "55Mn", "quadrupole_coupling_size_MHz": 12.3, "highest_NQR_line_MHz": 3.61}, "P1": {"Vzz_1e21_V_per_m2": 2.87, "asymmetry": 0.0}, "P2": {"Vzz_1e21_V_per_m2": 1.39, "asymmetry": 0.22}, "P3": {"Vzz_1e21_V_per_m2": -1.45, "asymmetry": 0.59}}}, "ground_state": {"method": "r²SCAN", "program": "dft", "energy_above_hull_meV_per_atom": 0, "magnetic_order": "ferrimagnetic"}, "notes_on_the_results": {"notes": ["In 10²¹ V/m², Vzz comes out as +1.93 (asymmetry 0.00) at U1 and +2.63 (asymmetry 0.00) at U2. That isn't given as a value, since the f shell may be partly filled, and this calculation can't be relied on for which of its orbitals are filled.", "By Löwdin's projections, Mn1's d orbitals hold 5.83 electrons, and dxy + dx²−y² − (dxz + dyz)/2 − dz² is −0.04, with z along the axis of Vzz; Mn2's d orbitals hold 5.86 electrons, and dxy + dx²−y² − (dxz + dyz)/2 − dz² is −0.03, with z along the axis of Vzz; Mn4's d orbitals hold 5.64 electrons, and dxy + dx²−y² − (dxz + dyz)/2 − dz² is −0.05, with z along the axis of Vzz. These counts move charge from anions to cations, so they compare only between sites with like neighbours, and to about 0.03 electron. A positive imbalance makes Vzz more positive, but uneven p orbitals, which aren't counted, often outweigh it.", "At P1, P2 and P3, a coarser mesh of k-points may change the gradient by up to a quarter, or by 0.04 × 10²¹ V/m² where it is small.", "The remaining notes are on the crystal's structure and ground state.", "The ground state's moments on uranium are the spins alone, without the orbital moments that spin–orbit coupling brings. The real moments on uranium, and their order, may be quite different, and in many such metals they vanish."]}, "run_times": {"this_property": ["r²SCAN single point with electric field gradients, 2 runs (21 atoms, spin-polarised): 1.9 min (350 k-points) and 3.5 min (882 k-points) on 16 vCPUs (AMD EPYC).", "r²SCAN single point (21 atoms, 350 k-points, spin-polarised): 2.2 min on 16 vCPUs (AMD EPYC).", "Together these used 2.0 vCPU-hours."]}}